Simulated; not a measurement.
{"formula": "MgZr4SnC2", "space_group": "P-6m2", "property": "electric field gradients and quadrupole couplings", "method": {"name": "r²SCAN", "program": "dft", "known_error": "In our tests on 74 crystals, 83 quadrupole couplings of various elements lay typically 10% from the measured ones, and within 25% four times in five, though small ones can be far off."}, "notes": ["The gradients are for atoms at rest. Vzz is the tensor's principal value of largest size. A coupling is the size of eQVzz/h, for the isotope's tabulated quadrupole moment Q (Stone, IAEA, INDC(NDS)-0833, 2021). A site's number counts its element's sites in the structure's order.", "Spin–orbit coupling is left out, which can move the gradients at and beside Sn. In our tests it moved some heavy elements' by next to nothing, and Bi's in Bi₂Se₃ by over half.", "At Zr1, Zr2, Sn and C, a coarser mesh of k-points may change the gradient by up to a quarter, or by 0.04 × 10²¹ V/m² where it is small."], "values": {"sites": {"Mg": {"Vzz_1e21_V_per_m2": -2.36, "asymmetry": 0.0, "Vzz_axis": "along c", "isotope": "25Mg", "quadrupole_coupling_size_MHz": 11.3, "highest_NQR_line_MHz": 3.4}, "Zr1": {"Vzz_1e21_V_per_m2": 4.03, "asymmetry": 0.0, "isotope": "91Zr", "quadrupole_coupling_size_MHz": 17.1, "highest_NQR_line_MHz": 5.14}, "Zr2": {"Vzz_1e21_V_per_m2": 6.27, "asymmetry": 0.0, "isotope": "91Zr", "quadrupole_coupling_size_MHz": 26.7, "highest_NQR_line_MHz": 8.0}, "Sn": {"Vzz_1e21_V_per_m2": -32.5, "asymmetry": 0.0}, "C": {"Vzz_1e21_V_per_m2": 0.13, "asymmetry": 0.0}}}, "structure": {"cell": {"a": 3.358, "c": 15.267}, "sites": [["Mg", "1a", 0, 0, 0], ["Zr", "2g", 0, 0, 0.3405], ["Zr", "2h", "1/3", "2/3", 0.1777], ["Sn", "1d", "1/3", "2/3", 0.5], ["C", "2i", "2/3", "1/3", 0.2585]], "relaxed_in": "r²SCAN", "starting_structure": "a calculated one from the Open Quantum Materials Database"}, "ground_state": {"method": "r²SCAN", "program": "dft", "energy_above_hull_meV_per_atom": 45, "magnetic_order": "none"}, "run_times": {"this_property": ["r²SCAN single point with electric field gradients (8 atoms, 3,456 k-points): 16 s on 16 vCPUs (AMD EPYC).", "r²SCAN single point with electric field gradients (8 atoms, 1,805 k-points): 24 s on 4 vCPUs (AMD EPYC).", "Together these used 5.9 vCPU-minutes."]}}